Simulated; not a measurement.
{"formula": "Cs2Sc2NpTe6", "space_group": "C2/m", "property": "orbital make-up of the electronic states", "method": {"name": "r²SCAN+rVV10, with Löwdin's projections of the states", "program": "our DFT code", "known_error": "In our tests on 61 crystals, our DFT code and VASP agreed within 0.05 eV on a centre and 1 point on a share nine times in ten, but another choice of orbitals often changes a share by 10 to 60% of itself, and typically moves a centre by 0.1 eV, or by 0.3 for an early metal's d and 0.7 for a metal's p."}, "notes": ["Our DFT code projects the states on free atoms' orbitals, made orthogonal by Löwdin's method, and our own script averages over energy, so counts and shares are approximate.", "A shell's centre is the mean energy of the middle 80% of its filled states, over all its element's atoms, and its marks are the means around their 10% and 90% points. Its count includes its share of the bonds, so a formally empty shell has one too.", "Energies are from the valence-band top, and states are counted down to −12 eV, or −17 for Cs 5p, Sc 3d, Np 6d, Te 5s and Te 5p. A shell may have gaps between its marks, so its centre is a mean and needn't be a level. Weight in a distant band can pull a mark far out, and the centre too.", "In reality the 5f states of Np are much changed by spin–orbit coupling and by correlation, which are left out, so their figures are only a rough guide.", "The shares of the highest filled and the lowest empty state are means over any states that are degenerate with them. Those within 0.3 eV can differ, since a flatter band nearby can outweigh that state.", "The rest of the states lies in shells that aren't named, such as most elements' outer s, or in no orbital, as between the atoms. Most metals' empty p shells aren't projected on, so their neighbours' counts and shares take in part of that weight.", "The empty d shell of Cs isn't projected on, so the other atoms' shares take in part of that weight.", "The d shells of Sc and Np are wide enough to take in part of the neighbours' states, so their weight in the filled states can be too high.", "These states are calculated without spin–orbit coupling, which would split Cs 5p and Te 5p.", "The remaining notes are on the crystal's structure and ground state.", "A partly filled 5f shell has several states in r²SCAN, and a calculation can end in one that is up to 0.1 eV per atom above the lowest, with another gap and another ranking of the magnetic orders.", "The ground state's moments on neptunium are the spins alone, without the orbital moments that spin–orbit coupling brings. The real moments on neptunium, and their order, may be quite different, or they may vanish.", "With moments on an open 5f shell, the gap in r²SCAN+rVV10 was typically one to two thirds of HSE06's in our tests, both without spin–orbit coupling, which may narrow them.", "With spin–orbit coupling a gap in r²SCAN+rVV10 is usually too narrow, so it needn't be nearer the real one than the gap without.", "r²SCAN+rVV10 can choose the wrong magnetic order, or give one to a crystal that really has none."], "caution": "The crystal's structure or ground state is in some doubt; see the notes after the results.", "values": {"filled_shells": {"Cs 5p": {"electrons_per_atom": 6.0, "centre_eV": -8.67, "lower_mark_eV": -9.1, "upper_mark_eV": -8.5}, "Sc 3d": {"electrons_per_atom": 1.6, "centre_eV": null, "lower_mark_eV": null, "upper_mark_eV": -0.8}, "Np 6d": {"electrons_per_atom": 2.4, "centre_eV": null, "lower_mark_eV": null, "upper_mark_eV": -1.1}, "Np 5f": {"electrons_per_atom": 4.0, "centre_eV": -0.8, "lower_mark_eV": -1.6, "upper_mark_eV": -0.4}, "Te 5s": {"electrons_per_atom": 1.8, "centre_eV": -10.13, "lower_mark_eV": -10.6, "upper_mark_eV": -8.9}, "Te 5p": {"electrons_per_atom": 4.7, "centre_eV": -1.62, "lower_mark_eV": -2.9, "upper_mark_eV": -0.5}}, "shares_within_0.3_eV_of_the_valence_band_top_percent": {"Te 5p": 70, "Np 5f": 23, "Sc 3d": 3, "Np 6d": 2, "the rest": 2}, "shares_within_0.3_eV_of_the_conduction_band_bottom_percent": {"Np 5f": 72, "Te 5p": 16, "Sc 3d": 8, "the rest": 3}, "shares_of_the_highest_filled_state_percent": {"Te 5p": 65, "Np 5f": 33, "the rest": 1}, "shares_of_the_lowest_empty_state_percent": {"Np 5f": 78, "Sc 3d": 12, "Te 5p": 7, "the rest": 2}}, "structure": {"cell": {"a": 7.393, "b": 12.86, "c": 9.371, "beta": 104.96}, "sites": [["Cs", "4g", 0, 0.1638, 0], ["Sc", "4h", 0, 0.3324, 0.5], ["Np", "2c", 0, 0, 0.5], ["Te", "4i", 0.2857, 0, 0.3153], ["Te", "8j", 0.2334, 0.1703, 0.6849]], "relaxed_in": "r²SCAN+rVV10", "starting_structure": "a calculated one from the Alexandria database"}, "ground_state": {"method": "r²SCAN+rVV10", "program": "our DFT code", "energy_above_hull_meV_per_atom": 26, "magnetic_order": "antiferromagnetic"}, "notes_on_the_results": {"notes": ["Part of Sc 3d lies far down, among the s bands, which pull its lower mark down to −6.0 eV, and can pull its centre too, which comes out at −1.65 eV, so neither is given as a value.", "Part of Np 6d lies far down, among the s bands, which pull its lower mark down to −10.2 eV, and can pull its centre too, which comes out at −2.98 eV, so neither is given as a value.", "The highest energy at which Cs 5p holds most of the states is −8.42 eV, and the next band begins 4.90 eV above that.", "The remaining notes are on the crystal's structure and ground state.", "The ground state's band edges weren't searched for again with spin–orbit coupling, so its gap with that may be too wide."]}, "run_times": {"this_property": ["Our DFT code, r²SCAN+rVV10 single point with density of states (22 atoms, 36 k-points, 240-point k-mesh for the density of states, spin-polarised): 16 min on 32 vCPUs (Intel Xeon)."]}}